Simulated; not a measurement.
{"formula": "YCu2ScTe4", "space_group": "P2/m", "property": "effective masses", "method": {"name": "r²SCAN+rVV10 without spin–orbit coupling or phonons, as the bare bands' conductivity masses, averaged over each edge's carriers at 300 K", "program": "The DFT code and BoltzTraP2 26.3.1", "known_error": "In our tests against HSE06 with spin–orbit coupling, r²SCAN's mean masses were 8% off for the electrons of 12 semiconductors and 13% off for the holes of nine, which were mostly too light."}, "notes": ["A carrier's mass is the harmonic mean over directions.", "The distance to the next band is the least at one k-point, among the states within 0.1 eV of the edge.", "Spin–orbit coupling on its heavy atoms can change the masses markedly.", "Coordinates of k are in the reciprocal axes of the conventional cell.", "The remaining notes are on the crystal's structure and ground state.", "r²SCAN+rVV10 puts Cu's and Ag's filled d levels too high, so such a compound's gap is typically 0.6 to 1.1 eV too narrow, and can close.", "With spin–orbit coupling a gap in r²SCAN+rVV10 is usually too narrow, so it needn't be nearer the real one than the gap without."], "values": {"electron_mass_mₑ": 0.37, "electron_masses_by_direction_mₑ": {"at 16° from [10−1]": 0.22, "at 11° from [101]": 0.49, "along b": 0.68}, "electron_density_of_states_mass_mₑ": 0.39, "effective_density_of_conduction_states_at_300_K_per_cm3": 6e+18, "conduction_bottom_at": "zone-boundary point k = (0.5, 0.5, −0.5)", "distance_to_the_next_conduction_band_eV": 0.35, "hole_mass_mₑ": 0.37, "hole_masses_by_direction_mₑ": {"at 5° from the normal to the bc plane": 0.16, "along b": 0.85, "at 5° from c": 1.9}, "hole_density_of_states_mass_mₑ": 0.68, "effective_density_of_valence_states_at_300_K_per_cm3": 1.4e+19, "valence_top_at": "Γ", "distance_to_the_next_valence_band_eV": 0.08}, "structure": {"cell": {"a": 6.823, "b": 4.247, "c": 7.403, "beta": 92.5}, "sites": [["Y", "1a", 0, 0, 0], ["Cu", "2m", 0.3754, 0, 0.3522], ["Sc", "1f", 0, 0.5, 0.5], ["Te", "2m", 0.245, 0, 0.6725], ["Te", "2n", 0.2621, 0.5, 0.1811]], "relaxed_in": "r²SCAN+rVV10", "starting_structure": "a calculated one, made by putting other elements into a structure from the Materials Project or the Crystallography Open Database and relaxing it with the learned potential PET-OMat"}, "ground_state": {"method": "r²SCAN+rVV10", "program": "dft", "energy_above_hull_meV_per_atom": 29, "magnetic_order": "none"}, "run_times": {"this_property": ["r²SCAN+rVV10 single point with band energies, 5 runs (8 atoms, 120 k-points): from 8 s (bands at 77 k-points) to 16 s (bands at 320 k-points) on 16 vCPUs (AMD EPYC), summing to 59 s.", "r²SCAN+rVV10 single point with band energies (8 atoms, 120 k-points, bands at 5 k-points): 14 s on 4 vCPUs (AMD EPYC).", "BoltzTraP2, band interpolation and Boltzmann transport (8 atoms, 5 bands, 594 irreducible k-points): 27 s on 4 vCPUs (Intel Xeon).", "Together these used 18 vCPU-minutes."]}}